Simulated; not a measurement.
{"formula": "CuB2O4", "space_group": "I-42d", "property": "relaxed structure and ground state", "method": {"name": "HSEsol", "program": "dft", "in_general": "The crystal is relaxed with density functional theory in a plane-wave PAW code, using HSEsol, a hybrid of PBEsol with a quarter of exact exchange at short range, with spin. DFT starts from a learned potential's guess (PET-MAD or PET-OMat) where that lies near the starting structure, and from the starting structure too where the guess goes far. A few collinear magnetic orders are tried wherever a moment survives, and the relaxation keeps the starting symmetry unless such an order lowers it. All this is at 0 K, for perfectly ordered crystals, without zero-point energy, spin–orbit coupling, a Hubbard U or long-range dispersion forces. Here r²SCAN relaxes each crystal first and searches its magnetic orders. HSEsol then relaxes it again on a coarser k-mesh, and its energy is corrected to the usual mesh by the change that r²SCAN shows between the two. In HSE06, where we tested it, that leaves an error of about 2 meV per atom in an insulator, and up to 20 in a metal. Where both functionals give a crystal no moments and a gap of over 0.15 eV, and r²SCAN shows that the coarser mesh displaces its structure, that is corrected in the same way.", "caveats": ["HSEsol keeps HSE06's screening length, which HSE06's authors chose partly by its agreement with 13 solids' measured band gaps, and this crystal may have been among them."]}, "structure": {"cell": {"a": 11.404, "c": 5.583}, "sites": [["Cu", "4a", 0, 0, 0], ["Cu", "8d", 0.4182, 0.25, 0.125], ["B", "8d", 0.9997, 0.25, 0.125], ["B", "16e", 0.1478, 0.685, 0.4471], ["O", "8d", 0.253, 0.25, 0.125], ["O", "8d", 0.5834, 0.25, 0.125], ["O", "16e", 0.0693, 0.6583, 0.245], ["O", "16e", 0.0741, 0.1883, 0.2986]], "relaxed_in": "HSEsol", "starting_structure": "a measured one from the Crystallography Open Database", "before_relaxation": {"space_group": "I-42d", "cell": {"a": 11.484, "c": 5.62}, "sites": [["Cu", "4a", 0, 0, 0], ["Cu", "8d", 0.4185, 0.25, 0.125], ["B", "8d", 0.9989, 0.25, 0.125], ["B", "16e", 0.1484, 0.6838, 0.4492], ["O", "8d", 0.2528, 0.25, 0.125], ["O", "8d", 0.5827, 0.25, 0.125], ["O", "16e", 0.0708, 0.659, 0.2481], ["O", "16e", 0.0745, 0.189, 0.2956]]}}, "values": {"volume_Å3_per_atom": 8.64, "density_g_per_cm3": 4.09, "formation_energy_eV_per_atom": -2.141, "band_gap_eV": 3.69, "least_direct_gap_eV": 3.7, "magnetic_order": "ferrimagnetic", "net_spin_moment_μB_per_formula_unit": 0.67, "largest_atomic_spin_moment_μB": 0.76}, "measured": ["Measured at an unlisted temperature: a = 11.484 Å and c = 5.620 Å (Martinez-Ripoll et al., Acta Crystallographica B, 1971; COD 9013890). The relaxed volume is 2.0% smaller. In the measured cell, the relaxed fractional coordinates put every atom within 0.03 Å of its measured place."], "notes_on_the_results": {"notes": ["Relaxed CuB₂O₄: space group I-42d, 42 atoms in the primitive cell, 8.64 Å³ per atom, 4.09 g/cm³", "Neighbours: Cu1 has 4 O at 1.97 Å [CuO₄ square]. Cu2 has 4 O (2 at 1.88 and 2 at 1.96 Å) [CuO₄ square]. B1 and B2 have 4 O at 1.44 to 1.47 Å. O1, O2, O3 and O4 have 2 B at 1.44 to 1.47 Å (113 to 122° apart) and 1 Cu at 1.88 to 1.97 Å. The shortest Cu–Cu distance is 3.66 Å.", "Formation energy: −2.141 eV per atom, from fcc Cu (space group Fm-3m), α-rhombohedral B (space group R-3m) and O₂ molecules.", "Magnetism: undecided, since a doubled cell would be over our limit of 80 atoms, and so no order that alternates from cell to cell was tried. The results here are for the lowest order that was found without doubling the cell, which is ferrimagnetic, with a net moment of 0.67 μB per formula unit (μ₀M = 0.128 T). There too, the lowest states are too close to rank with confidence. That doubt is from r²SCAN's search. Spins are opposed in half of the Cu1–Cu2 pairs at 3.66 Å and in none of the Cu2–Cu2 pairs at 4.47 Å. The moments within atomic spheres, whose radii are about 0.4 of each atom's shortest bond and so grow with it, are Cu1 ±0.76, Cu2 0.76, O1 0.05, O2 0.05, O3 ±0.05, O4 0.06 μB. r²SCAN searched the magnetic orders from 11 collinear starts, and its best with opposed spins was then relaxed in HSEsol, as were parallel spins. In HSEsol it lies 1.3 meV per Cu below them. In r²SCAN itself, the best order with opposed spins lies 3.8 meV per Cu below parallel spins.", "r²SCAN had relaxed the crystal to 8.83 Å³ per atom.", "Band gap (HSEsol): 3.69 eV, indirect, from a point near k = (1, 0, 0.21) to the zone-boundary point k = (0.5, 0.5, 0). Both edges belong to the majority spin. The least direct gap within one spin is 3.70 eV, at a point near k = (1, 0, 0.21). On this structure r²SCAN's gap is 1.46 eV, and its least direct gap within one spin is 1.48 eV. Here k is in the reciprocal axes of the conventional cell."]}, "run_times": {"this_calculation": ["The learned potential PET-MAD, first guess at the structure, which DFT may not use (42 atoms): 10 s on 4 vCPUs (AMD EPYC).", "r²SCAN single point, 8 runs (42 atoms, 24 k-points): from 12 s (light settings) to 32 s (spin-polarised) on 4 vCPUs, summing to 3.0 min.", "r²SCAN single point, 11 runs (42 atoms, spin-polarised): from 9 s (24 k-points, light settings) to 65 s (160 k-points) on 16 vCPUs, summing to 5.4 min.", "r²SCAN relaxation (42 atoms, 45 k-points, spin-polarised, 5 steps): 31 s on 16 vCPUs (Intel Xeon).", "HSEsol single point, 4 runs (42 atoms, 24 k-points, spin-polarised): 2.5 to 9.8 min each on 32 vCPUs (AMD EPYC), summing to 18 min.", "PBEsol+U single point, 4 runs (42 atoms, 3×3×3 k-mesh, spin-polarised): 20 to 32 s each on 4 vCPUs, summing to 1.7 min.", "PBEsol+U search for the lowest filling of the orbitals, 2 runs (42 atoms, 3×3×3 k-mesh, spin-polarised, light settings): 51 s to 2.3 min each on 4 vCPUs (Intel Xeon).", "HSEsol relaxation, 2 runs (42 atoms, 24 k-points, spin-polarised, 5 steps): 6.6 to 15 min each on 32 vCPUs (AMD EPYC).", "r²SCAN single point with band energies, 2 runs (42 atoms, 160 k-points, spin-polarised): 62 s (bands at 12 k-points) and 94 s (bands at 37 k-points) on 16 vCPUs (Intel Xeon).", "HSEsol single point with band energies (42 atoms, 24 k-points, bands at 3 k-points, spin-polarised): 4.0 min on 16 vCPUs (AMD EPYC).", "Together these used 25 vCPU-hours."]}}